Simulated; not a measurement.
{"material": "amorphous Al₇₄Si₁₈Ba₈ oxynitride with 34% N", "nominal_atomic_percent": {"Al": 31.83, "Ba": 3.44, "N": 19.38, "O": 37.61, "Si": 7.74}, "how_its_cells_were_made": "The learned potential PET-MAD-S 1.6 cooled 6 melts of about 98 atoms (starting temperature 3400 to 4200 K) at 76 to 93 K/ps, with its pressure corrected to DFT's, to 45% of their starting temperature, and then to 300 K in a few ps. VASP, in r²SCAN+rVV10 without spin, then relaxed each glass's atoms and volume at 0 K. Springs kept the hot anions from pairing. So fast a quench leaves more disorder than a real glass has, and the composition may really crystallise or unmix.", "cell": "Number 1 of 6. One cell's values scatter about the glass's.", "atoms_in_the_cell": {"Al": 31, "Ba": 3, "N": 19, "O": 37, "Si": 8}, "structure": {"method": "A learned potential's quench, last relaxed in r²SCAN+rVV10 by our DFT code.", "cubic_cell_side_angstrom": 10.483, "positions_angstrom": {"Al": [[0.52, 9.7, 8.97], [1.22, 3.0, 5.99], [3.38, 5.66, 6.14], [6.9, 3.01, 3.66], [4.37, 7.68, 3.29], [2.57, 4.63, 9.17], [3.24, 8.46, 7.36], [1.68, 7.52, 5.06], [5.58, 10.01, 1.29], [1.35, 4.88, 3.86], [5.0, 2.09, 2.1], [6.2, 8.6, 5.72], [0.35, 0.37, 0.92], [0.4, 1.76, 3.47], [3.52, 5.04, 1.77], [8.83, 8.71, 7.29], [4.47, 0.13, 4.21], [8.0, 1.6, 1.14], [2.55, 2.19, 1.02], [9.19, 2.09, 6.06], [4.22, 3.25, 5.19], [3.78, 0.04, 9.65], [6.67, 1.33, 6.27], [8.95, 1.46, 8.91], [6.51, 7.23, 0.72], [5.74, 5.68, 4.14], [4.9, 5.6, 9.38], [7.71, 4.14, 10.04], [8.0, 9.48, 10.15], [5.38, 4.17, 7.36], [5.57, 8.64, 8.74]], "Ba": [[8.52, 9.0, 3.16], [8.82, 5.7, 5.45], [0.22, 6.62, 0.87]], "N": [[5.13, 4.95, 5.67], [10.09, 3.67, 6.55], [1.79, 0.99, 2.47], [9.58, 10.4, 9.96], [0.11, 3.58, 3.46], [2.03, 7.17, 6.86], [3.85, 5.1, 7.94], [10.4, 9.73, 7.22], [3.41, 9.28, 3.39], [8.14, 1.25, 7.3], [9.67, 1.55, 1.95], [0.9, 5.26, 8.67], [7.19, 4.76, 3.56], [0.32, 1.28, 5.25], [2.09, 2.05, 7.32], [1.77, 0.46, 9.8], [2.5, 4.12, 5.21], [8.95, 4.25, 1.16], [10.45, 2.54, 8.99]], "O": [[4.3, 0.63, 8.02], [3.33, 6.98, 4.72], [8.05, 7.99, 0.54], [0.91, 7.99, 9.24], [2.68, 2.91, 9.69], [4.11, 1.03, 0.72], [0.77, 9.23, 1.87], [5.7, 7.12, 9.63], [5.39, 2.56, 6.59], [2.48, 9.99, 6.53], [5.04, 8.27, 7.02], [7.73, 2.09, 4.89], [0.57, 6.36, 4.48], [7.36, 10.44, 1.12], [3.6, 8.82, 9.01], [6.87, 5.5, 0.89], [3.55, 5.41, 0.04], [3.61, 1.34, 5.26], [5.4, 0.46, 2.79], [1.09, 3.22, 0.99], [3.76, 3.3, 1.77], [5.51, 8.28, 1.79], [4.68, 5.96, 2.71], [8.72, 4.68, 8.72], [6.14, 4.37, 9.01], [7.83, 2.3, 10.03], [7.93, 8.45, 5.81], [9.72, 7.13, 7.46], [5.16, 2.73, 3.82], [8.74, 6.6, 2.65], [5.84, 10.34, 5.41], [1.0, 9.24, 4.55], [6.74, 2.51, 1.95], [5.54, 9.86, 10.01], [7.46, 8.96, 8.48], [5.88, 7.54, 4.34], [2.02, 5.56, 2.39]], "Si": [[3.28, 1.0, 6.85], [1.9, 9.83, 2.94], [1.54, 1.97, 8.93], [10.14, 4.07, 8.24], [10.18, 3.3, 1.81], [7.99, 5.26, 2.16], [0.81, 10.25, 5.94], [0.75, 6.88, 8.02]]}}, "density": {"method": "The volume that VASP's r²SCAN+rVV10 gave after the learned potential's quench.", "known_error": "It was 4% from the measured density (root mean square) in 45 oxide glasses and dense films.", "g_per_cm3": 3.36}, "thermal_conductivity": {"method": "Calculated by the harmonic theory of Allen and Feldman, in r²SCAN+rVV10 without spin, by our plane-wave PAW DFT code. That relaxed the cell's atoms again at its volume, to 0.003 eV/Å, and found its force constants by perturbation theory, at 500 eV and Γ. They were interpolated to 4×4×4 wavevectors, with the long-ranged forces of the Born charges. A mode's diffusivity sums its couplings to the others by the heat flux, and we gave that sum's delta function a Gaussian's standard deviation of 1.6 meV, which is four spacings of the lower half of the modes. The modes have Bose–Einstein statistics, and the structure is frozen at every temperature. Anharmonicity, the long free paths of sound waves, any electrons' heat and a film's interfaces are left out.", "known_error": "It usually reads low, and it failed its check on films. For about 55 bulk oxide glasses at room temperature, it gave a median 0.8 of the measured value, and 0.65 to 1.1 for eight in ten. About a quarter of those were measured as diffusivities, which we multiplied by our own heat capacities. For 19 oxide and nitride films the median was 0.8 too, but that range was 0.5 to 1.6, and it predicted the changes between one laboratory's films no better than assuming none. In–Zn and In–Ga–Zn oxides read 0.45 to 0.75, and no oxide of Hf or Zr could be checked. Other temperatures are nearly unchecked, and the cold values can be much lower still, as Si₃N₄'s was at 100 K.", "at_300_k_w_per_m_k": 1.24, "along_x_y_and_z_at_300_k_w_per_m_k": [1.19, 1.2, 1.32], "by_temperature_w_per_m_k": {"100 K": 0.473, "150 K": 0.755, "200 K": 0.968, "250 K": 1.12, "300 K": 1.24, "400 K": 1.39, "500 K": 1.47, "600 K": 1.52}}, "dielectric_response": {"method": "Perturbation theory in r²SCAN+rVV10 by our DFT code, on a shifted 2×2×2 mesh, with the ions' part from the harmonic modes at Γ. One soft mode can dominate that part in a cell.", "known_error": "These weren't themselves checked against measurements. In 356 oxide cells both constants were a median 2% above those of a method in VASP, whose static constant erred by about 25% against measured oxides. That one was 1.6 to 1.8 times too high for five of nine films with much La or Zr, and only 0.4 to 0.6 of the four highest measured constants, those of Nb₂O₅, SrTa₂O₆, LaLuO₃ and a bismuth borate.", "electronic_dielectric_constant": 3.29, "static_dielectric_constant": 9.59, "mean_born_charges_e": {"Al": 2.71, "Ba": 2.73, "N": -2.28, "O": -1.97, "Si": 2.99}}, "run_times": ["r²SCAN+rVV10 relaxation, perturbation theory with a field and Allen–Feldman sums in our DFT code (98 atoms): 367 s on 16 vCPUs (AMD EPYC)."]}